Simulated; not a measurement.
{"formula": "RbWSbO6", "space_group": "Ima2", "property": "Mössbauer parameters", "of": {"nucleus": "121Sb"}, "method": {"name": "r²SCAN", "program": "dft", "known_error": "In our tests its isomer shifts missed 16 measured ones by 0.5 mm/s on average, and its quadrupole couplings missed 83 measured ones of various elements, three of them Sb's, by 10% in the median."}, "notes": ["The parameters are for atoms at rest. Velocities are for the γ ray of 37.13 keV. The coupling is eQVzz, for the ground level's tabulated quadrupole moment Q of −543 mb (Stone, IAEA, INDC(NDS)-0833, 2021).", "The isomer shift is against InSb, from the density at the nucleus by a straight line that is fitted to the measured shifts of 16 sites. In our tests that line put InSb itself at +0.47 mm/s, and not at zero. How well it ranks similar crystals hasn't been tested.", "Spin–orbit coupling is left out, which can move the gradients at and beside W and Sb. In our tests it moved some heavy elements' by next to nothing, and Bi's in Bi₂Se₃ by over half.", "The remaining notes are on the crystal's structure and ground state.", "In a wide-gap oxide of Ti, V, Nb, Ta, Mo or W, the gap in r²SCAN is typically 0 to 15% below the measured edge of absorption, by our tests."], "values": {"sites": {"Sb": {"isomer_shift_mm_per_s": 8.84, "quadrupole_coupling_mm_per_s": 2.67, "Vzz_1e21_V_per_m2": -6.09, "asymmetry": 0.31, "Vzz_axis": "at 16° to its shortest bond (to O)"}}}, "structure": {"cell": {"a": 7.186, "b": 10.182, "c": 7.456}, "sites": [["Rb", "4b", 0.25, 0.1349, 0], ["W", "4b", 0.25, 0.7401, 0.2355], ["Sb", "4a", 0, 0, 0.4554], ["O", "4b", 0.25, 0.0757, 0.4519], ["O", "4b", 0.25, 0.6835, 0.4611], ["O", "8c", 0.0634, 0.6273, 0.146], ["O", "8c", 0.0636, 0.6292, 0.7671]], "relaxed_in": "r²SCAN", "starting_structure": "a calculated one from the Materials Project"}, "ground_state": {"method": "r²SCAN", "program": "dft", "energy_above_hull_meV_per_atom": 0, "magnetic_order": "none"}, "notes_on_the_results": {"notes": ["By Löwdin's projections, Sb's valence shell holds 0.95 s and 1.74 p electrons, of which the p orbital along the axis of Vzz holds 0.59 electrons, and the two across it 0.58 each on average. These counts move charge from anions to cations, so they compare only between sites with like neighbours, and to about 0.03 electron. In our tests an imbalance of under 0.2 electron followed the gradient poorly. In a few test crystals an s electron was worth about −19 mm/s of shift, and a p electron +1."]}, "run_times": {"this_property": ["r²SCAN single point with electric field gradients (18 atoms, 144 k-points): 35 s on 4 vCPUs (Intel Xeon).", "r²SCAN single point (18 atoms, 144 k-points): 65 s on 4 vCPUs (Intel Xeon).", "Together these used 6.7 vCPU-minutes."]}}